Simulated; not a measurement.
{"formula": "BaBPO5", "space_group": "P3_221", "property": "Raman spectrum", "method": {"name": "harmonic modes at Γ, from force constants, Born charges and Raman tensors by perturbation theory in r²SCAN, with Placzek's formula for a powder's areas at 532 nm and 300 K, off resonance", "program": "The DFT code, with our own scripts for the modes, their symmetries and their areas", "known_error": "In our tests on 40 insulators, half of 110 measured Raman lines were met within 1.4%, and nine in ten within 7%; the line of largest area was the one that is measured strongest in 8 of 10 crystals (whose spectra we took from memory), and no efficiency was set against a measured one."}, "notes": ["Strongest means of largest area. Widths aren't calculated, and a narrow line may stand taller.", "Only a few kinds of bond are examined in naming a mode's motion, so it may also stretch others.", "The remaining notes are on the crystal's structure and ground state.", "The gap in r²SCAN is typically 20 to 30% too narrow, by our tests."], "caution": "Some of these results are doubtful; see the notes after them.", "structure": {"cell": {"a": 7.136, "c": 6.996}, "sites": [["Ba", "3a", 0.3939, 0, "2/3"], ["B", "3a", 0.9069, 0, "2/3"], ["P", "3b", 0.3891, 0, "1/6"], ["O", "3b", 0.9596, 0, "1/6"], ["O", "6c", 0.1391, 0.3216, 0.9633], ["O", "6c", 0.1433, 0.5702, 0.7006]], "relaxed_in": "r²SCAN", "starting_structure": "a measured one from the Crystallography Open Database"}, "values": {"lines_allowed_by_symmetry": 33, "strongest_line_cm-1": 1100, "strongest_line_percent_of_area": 15, "strongest_line_efficiency_1e-9_per_cm_per_sr": 18, "total_efficiency_1e-9_per_cm_per_sr": 120, "lines": [{"frequency_cm-1": 85, "symmetry": "E", "area_percent_of_strongest": 13, "kinetic_energy_and_motion": "Ba 66%, O 30%"}, {"frequency_cm-1": 88, "symmetry": "A1", "area_percent_of_strongest": 10, "kinetic_energy_and_motion": "Ba 99%"}, {"frequency_cm-1": 95, "symmetry": "E", "area_percent_of_strongest": 3, "kinetic_energy_and_motion": "Ba 92%"}, {"frequency_cm-1": 116, "symmetry": "E", "area_percent_of_strongest": 10, "kinetic_energy_and_motion": "O 63%, Ba 31%"}, {"frequency_cm-1": 129, "symmetry": "E", "area_percent_of_strongest": 2, "kinetic_energy_and_motion": "O 46%, Ba 41%"}, {"frequency_cm-1": 175, "symmetry": "E", "area_percent_of_strongest": "<1", "kinetic_energy_and_motion": "O 76%"}, {"frequency_cm-1": 220, "symmetry": "A1", "area_percent_of_strongest": 20, "kinetic_energy_and_motion": "O 97%"}, {"frequency_cm-1": 228, "symmetry": "E", "area_percent_of_strongest": 12, "kinetic_energy_and_motion": "O 73%, P 21%"}, {"frequency_cm-1": 260, "symmetry": "E", "area_percent_of_strongest": 57, "kinetic_energy_and_motion": "O 77%, P 22%"}, {"frequency_cm-1": 268, "symmetry": "A1", "area_percent_of_strongest": 32, "kinetic_energy_and_motion": "O 79%, P 19%"}, {"frequency_cm-1": 282, "symmetry": "E", "area_percent_of_strongest": 14, "kinetic_energy_and_motion": "O 92%"}, {"frequency_cm-1": 356, "symmetry": "A1", "area_percent_of_strongest": 7, "kinetic_energy_and_motion": "O 89%"}, {"frequency_cm-1": 367, "symmetry": "E", "area_percent_of_strongest": 5, "kinetic_energy_and_motion": "O 89%"}, {"frequency_cm-1": 394, "symmetry": "E", "area_percent_of_strongest": 5, "kinetic_energy_and_motion": "O 92%"}, {"frequency_cm-1": 416, "symmetry": "A1", "area_percent_of_strongest": 66, "kinetic_energy_and_motion": "O 96%"}, {"frequency_cm-1": 462, "symmetry": "E", "area_percent_of_strongest": 13, "kinetic_energy_and_motion": "O 93%"}, {"frequency_cm-1": 512, "symmetry": "E", "area_percent_of_strongest": 7, "kinetic_energy_and_motion": "O 74%, P 23%"}, {"frequency_cm-1": 526, "symmetry": "A1", "area_percent_of_strongest": 40, "kinetic_energy_and_motion": "O 61%, P 38%"}, {"frequency_cm-1": 539, "symmetry": "E", "area_percent_of_strongest": 4, "kinetic_energy_and_motion": "O 69%, P 19%"}, {"frequency_cm-1": 567, "symmetry": "E", "area_percent_of_strongest": 17, "kinetic_energy_and_motion": "O 59%, P 27%"}, {"frequency_cm-1": 649, "symmetry": "E", "area_percent_of_strongest": 2, "kinetic_energy_and_motion": "O 89%"}, {"frequency_cm-1": 670, "symmetry": "A1", "area_percent_of_strongest": 34, "kinetic_energy_and_motion": "O 99%"}, {"frequency_cm-1": 748, "symmetry": "E", "area_percent_of_strongest": 3, "kinetic_energy_and_motion": "O 60%, B 32%"}, {"frequency_cm-1": 858, "symmetry": "E", "area_percent_of_strongest": "<1", "kinetic_energy_and_motion": "B 61%, O 39%; stretches B–O"}, {"frequency_cm-1": 889, "symmetry": "E", "area_percent_of_strongest": 1, "kinetic_energy_and_motion": "O 76%, P 21%; stretches P–O"}, {"frequency_cm-1": 933, "symmetry": "E", "area_percent_of_strongest": "<1", "kinetic_energy_and_motion": "O 60%, B 29%; stretches B–O"}, {"frequency_cm-1": 938, "symmetry": "A1", "area_percent_of_strongest": 77, "kinetic_energy_and_motion": "B 53%, O 46%"}, {"frequency_cm-1": 1018, "symmetry": "E", "area_percent_of_strongest": 5, "kinetic_energy_and_motion": "O 45%, B 44%"}, {"frequency_cm-1": 1034, "symmetry": "A1", "area_percent_of_strongest": 69, "kinetic_energy_and_motion": "O 66%, B 32%; stretches B–O"}, {"frequency_cm-1": 1093, "symmetry": "E", "area_percent_of_strongest": 7, "kinetic_energy_and_motion": "O 58%, B 23%, P 19%; stretches P–O"}, {"frequency_cm-1": 1100, "symmetry": "A1", "area_percent_of_strongest": 100, "kinetic_energy_and_motion": "O 65%, P 34%; stretches P–O"}, {"frequency_cm-1": 1159, "symmetry": "E", "area_percent_of_strongest": 11, "kinetic_energy_and_motion": "O 52%, B 33%, P 15%; stretches B–O and P–O"}, {"frequency_cm-1": 1193, "symmetry": "E", "area_percent_of_strongest": 28, "kinetic_energy_and_motion": "O 53%, P 39%; stretches P–O"}], "optical_modes_by_where_symmetry_allows_them": {"Raman": "10A1", "infrared": "13A2", "Raman and infrared": "23E"}, "mean_electronic_permittivity": 2.76}, "ground_state": {"method": "r²SCAN", "program": "dft", "energy_above_hull_meV_per_atom": 0, "magnetic_order": "none"}, "notes_on_the_results": {"notes": ["The line at 938 cm⁻¹ is 77% as strong as the strongest, so the calculation's error could make them change places.", "In the vibration at 1100 cm⁻¹, with the largest move of an atom taken as 0.1 Å, the first-order changes of length include +0.02 Å for B–O (1.44 to 1.52 Å long), −0.09 to +0.14 Å for P–O (1.50 to 1.59 Å long, and changing most at 1.50) and −0.08 to +0.01 Å for Ba–O (2.68 to 2.92 Å long, and changing most at 2.68).", "For the three strongest lines, the sites with at least 15% of the kinetic energy are: O3 (56%) and P (34%) in the A1 line at 1100 cm⁻¹; B (53%) and O2 (28%) in the A1 line at 938 cm⁻¹; O2 (55%) and B (32%) in the A1 line at 1034 cm⁻¹. An element's sites are numbered in the structure's order.", "Polar modes are given at their transverse frequencies, with only the Raman area that is scattered within about 15 cm⁻¹ of those. Their longitudinal and oblique waves scatter at other frequencies, up to 1249 cm⁻¹, and are left out of the lines, the total and the shares.", "A separate calculation of its harmonic spectrum, by frozen waves, found no imaginary mode at its own wavevectors."]}, "run_times": {"this_property": ["r²SCAN DFPT Γ-point phonons, permittivity and Born charges with their ground state (24 atoms, 48 k-points, further k-points of its own for the field's response): 55 s on 16 vCPUs (AMD EPYC).", "r²SCAN DFPT Raman tensors and χ⁽²⁾ with their ground state (24 atoms, 3×3×3 k-mesh, further k-points of its own for the field's response): 47 s on 16 vCPUs (AMD EPYC).", "Together these used 27 vCPU-minutes."]}}